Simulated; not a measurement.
{"formula": "BaCuSb3", "space_group": "Cmcm", "property": "plasma frequency and Fermi velocity", "method": {"name": "r²SCAN+rVV10", "program": "The DFT code and BoltzTraP2 26.3.1", "known_error": "In our tests on 28 metals, its plasma frequencies missed the measured ones by 13% in the median and were mostly too high, most of all in the magnets Fe and FeSn, at 1.7 and 2.6 times the measured."}, "notes": ["BoltzTraP2 interpolated the bands from 12260 irreducible k-points. The sums over the Fermi surface are at 300 K, without spin–orbit coupling. The plasma frequency is Drude's, unscreened. All electrons are taken to have one mean free path λ, which isn't calculated. Correlations that make electrons heavier are left out."], "structure": {"cell": {"a": 7.704, "b": 9.983, "c": 7.213}, "sites": [["Ba", "4c", 0, 0.2325, 0.25], ["Cu", "4c", 0, 0.6164, 0.25], ["Sb", "4c", 0, 0.8798, 0.25], ["Sb", "8e", 0.2894, 0, 0]], "relaxed_in": "r²SCAN+rVV10", "starting_structure": "a calculated one from the Alexandria database"}, "values": {"plasma_frequency_eV": 5.15, "rms_fermi_velocity_1e5_m_per_s": 8.87, "resistivity_times_mean_free_path_1e-16_ohm_m2": 17.4, "lowest_plasma_frequency_eV": 1.43, "highest_plasma_frequency_eV": 6.7, "resistivity_times_mean_free_path_along_best_axis_1e-16_ohm_m2": 10.2, "resistivity_times_mean_free_path_along_worst_axis_1e-16_ohm_m2": 167}, "ground_state": {"method": "r²SCAN+rVV10", "program": "dft", "energy_above_hull_meV_per_atom": 65, "magnetic_order": "none"}, "notes_on_the_results": {"notes": ["The plasma frequency is 6.70 eV along c, 5.70 along a and 1.43 along b, with a root mean square of 5.15. On their own k-mesh, these sums have 0.36 states per eV and atom at the Fermi level.", "The resistivity times λ is 10.2 × 10⁻¹⁶ Ω m² along c, 14.6 along a and 167 along b, with a harmonic mean of 17.4.", "The remaining notes are on the crystal's structure and ground state.", "The crystal's relaxation began in space group P2_1/m with 10 atoms in the primitive cell, and ended within 0.03 Å of the higher symmetry of space group Cmcm."]}, "run_times": {"this_property": ["r²SCAN+rVV10 single point with band energies, 22 runs (10 atoms, 150 k-points): from 15 s (bands at 234 k-points) to 68 s (bands at 1,363 k-points) on 16 vCPUs (AMD EPYC), summing to 15 min.", "BoltzTraP2, band interpolation and Boltzmann transport, 4 runs (10 atoms): from 7 s (7 bands, 88 irreducible k-points) to 14 s (7 bands, 1,519 irreducible k-points) on 4 vCPUs (AMD EPYC), summing to 36 s.", "BoltzTraP2, band interpolation and Boltzmann transport, 2 runs (10 atoms, 7 bands): 1.8 min (4,382 irreducible k-points) and 7.8 min (12,260 irreducible k-points) on 32 vCPUs (AMD EPYC).", "Together these used 9.1 vCPU-hours."]}}